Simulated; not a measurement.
{"molecule": "GaH(OH)", "what": "The cross section and rate for the ionisation of hydrido(hydroxo)gallium by electrons, with its polarisability, in the gas", "formula": "H2GaO", "ligands": {"OH": "hydroxo"}, "about": "Each species is calculated as one molecule in vacuum, in its lowest form found. Molecules are chosen to fill series, and some have never been made.", "series": ["The ions of MH(OH), in the gas", "The ions of Ga(OH)X, in the gas", "The ions of GaHX, in the gas", "The ions of GaHₙ(OH), in the gas", "The ions of GaH₂₋ₙ(OH)ₙ, in the gas", "The ions of GaH(OH)ₙ, in the gas"], "method": {"structure": "The lowest form found of the neutral, a doublet, from starts that the learned potential OrbMol-v2 proposed. It was relaxed in ωB97X-D3(BJ), in PySCF.", "cross_section": "The binary-encounter-Bethe (BEB) model of Kim and Rudd (Phys. Rev. A 50, 3954), a formula with no fitted constant, on the binding and kinetic energies of Hartree–Fock orbitals from PySCF 2.15.1. Those are in def2-TZVP. The level with the largest share (99%) of the orbital that ωB97X-D3(BJ)'s ion lacks is moved to ωB97M-V's vertical ionisation energy, as is any that lies above that, and the others keep Hartree–Fock's energies, which are often too deep. The rates depend strongly on those levels, so they're rougher than the peak. It's the total over all the ions that a collision gives, but leaves out excitation followed by autoionisation. Orbitals of like energies are listed together. Atoms beyond Ne have that basis uncontracted, and SBKJC core potentials, after Huo and Kim (Chem. Phys. Lett. 319, 576). Ionisation from those cores is left out.", "on_G₀W₀'s_levels": "The same sum, on ωB97X-D3(BJ)'s orbitals in that basis, with their binding energies from PySCF's G₀W₀ (density-fitted, by analytic continuation), and with no level moved. Each estimates a band of the photoelectron spectrum, without spin–orbit coupling, though beyond about 20 eV a real band often breaks up into satellites. Levels that DFT puts deeper than 40 eV only keep DFT's energies, and are marked so. A level's make-up is Löwdin's, in the free atoms' orbitals. Each spin has levels of its own, which only roughly stand for the ion's multiplets.", "dipole_and_polarisability": "ωB97M-V without its VV10 term, in PySCF, with all electrons in x2c-TZVPPall and diffuse functions. The polarisability is the electronic part alone, from the dipole in small static fields."}, "checks_against_measurements": ["On 13 measured peak cross sections of main-group molecules (etchants, CO2 and halides of Si, Ga, Ge and Sn), BEB on Hartree–Fock's levels is off by a mean of 1.54 Å² (20.6%), and it misses the limits that were set beforehand (20% in values, 50% in their differences, and 85% of those with the right sign). Its mean signed error is -9.8%, and its largest is 3.71 Å². Its differences between related molecules are 38% off, and 10 of the 11 that are clearly not zero have the right sign. On those 13, BEB on G₀W₀'s levels is off by 22.7%, and misses the limits too. On 7 more (alcohols, oxides of nitrogen and C2H2), which are too few to judge, the two are off by 12.5% and 20.6%, or 16.1% and 19.5% with a rough value for SiMe4.", "The rates, and the cross sections away from the peak, aren't checked.", "On 240 measured photoelectron bands up to 20 eV, of 50 small closed-shell molecules with no metal (matched in order), G₀W₀ is off by a mean of 0.24 eV (1.6%) and at most 1.0 eV, which passes the limit of 3% that was set beforehand. On 58 measured first bands of closed shells, many with heavy atoms, G₀W₀ is off by a mean of 0.15 eV (1.3%) and at most 0.5 eV, which passes the limit of 3% that was set beforehand. Radicals' aren't checked.", "On 16 measured polarisabilities (of hydrides, halides, three metallocenes and OsO4), ωB97M-V is off by a mean of 0.31 Å³ (3.6%), which passes the limit of 6% that was set beforehand, as do its trends. It had no case like this one, so this counts as unchecked."], "vertical_ionisation_energy_eV": {"ωB97M-V": 8.3, "PBE0-D3(BJ)": 8.33, "r²SCAN-D4": 8.41, "B2GP-PLYP-D3(BJ)": 8.26, "CCSD(T)": 8.24}, "Hartree–Fock_orbitals_[binding_eV,kinetic_eV,electrons]": [[8.7, 24.6, 1, "moved to the ionisation energy"], [12.3, 34.2, 1], [13.1, 58.5, 2], [13.6, 39.7, 1], [14.0, 48.1, 1], [15.3, 46.0, 1], [18.0, 48.7, 2], [32.0, 346.4, 10], [35.4, 97.3, 2], [123.3, 166.7, 6], [179.3, 88.6, 2], [558.8, 794.5, 2]], "BEB_cross_section_Å²": {"10 eV": 0.21, "12 eV": 0.444, "15 eV": 0.985, "20 eV": 2.09, "30 eV": 3.59, "50 eV": 4.87, "70 eV": 5.23, "100 eV": 5.19, "200 eV": 4.37, "500 eV": 2.81, "1000 eV": 1.81}, "its_peak": {"eV": 81, "Å²": 5.26}, "BEB_rate_coefficient_for_Maxwellian_electrons_m³_per_s": {"kT = 2 eV": {"value": 2.4e-16, "with_the_methods'_highest_and_lowest_ionisation_energies": [2.3e-16, 2.5e-16]}, "kT = 3 eV": {"value": 1.5e-15, "with_the_methods'_highest_and_lowest_ionisation_energies": [1.5e-15, 1.5e-15]}, "kT = 5 eV": {"value": 8.2e-15, "with_the_methods'_highest_and_lowest_ionisation_energies": [8e-15, 8.3e-15]}, "kT = 10 eV": {"value": 3.8e-14, "with_the_methods'_highest_and_lowest_ionisation_energies": [3.7e-14, 3.8e-14]}}, "on_G₀W₀'s_levels": {"G₀W₀_levels_[binding_eV,kinetic_eV,electrons,make-up]": [[8.3, 28.9, 1, "41% Ga 4p, 29% Ga 4s"], [11.7, 46.3, 1, "53% O 2p, 23% H 1s"], [11.7, 59.8, 2, "92% O 2p"], [12.5, 48.9, 1, "56% O 2p, 24% H 1s"], [13.2, 43.9, 1, "40% O 2p, 25% Ga 4s"], [14.0, 44.8, 1, "39% O 2p, 24% Ga 4s"], [16.8, 48.7, 2, "57% O 2p, 20% Ga 4s"], [26.6, 350.5, 10, "98% Ga 3d"], [30.4, 82.4, 2, "70% O 2s"], [105.3, 165.6, 6, "100% Ga 3p", "DFT's"], [156.2, 87.9, 2, "100% Ga 3s", "DFT's"], [522.5, 793.9, 2, "100% O 1s", "DFT's"]], "BEB_cross_section_Å²": {"10 eV": 0.19, "12 eV": 0.432, "15 eV": 1.14, "20 eV": 2.35, "30 eV": 3.95, "50 eV": 5.4, "70 eV": 5.79, "100 eV": 5.77, "200 eV": 4.89, "500 eV": 3.16, "1000 eV": 2.04}, "its_peak": {"eV": 82, "Å²": 5.83}, "BEB_rate_coefficient_for_Maxwellian_electrons_m³_per_s": {"kT = 2 eV": 2.5e-16, "kT = 3 eV": 1.6e-15, "kT = 5 eV": 9e-15, "kT = 10 eV": 4.2e-14}, "agreement": "Its first level, at 8.30 eV, is within 1% of ωB97M-V's vertical ionisation energy. Its peak is 11% above that on Hartree–Fock's levels, and its rate at kT = 3 eV is 8% above theirs."}, "in_ωB97M-V": {"dipole_moment_D": 1.66, "mean_polarisability_Å³": 6.07}, "atoms_in_ωB97X-D3(BJ)_Å": "Ga 0.000 0.000 0.000; H 1.227 -1.010 0.115; O 0.467 1.665 -0.494; H -0.250 2.299 -0.571", "run_times": ["ωB97X-D3(BJ) relaxations of a neutral species, with its vibrations, and its single points in four functionals and with spin–orbit coupling, and its ions at that structure, its Hartree–Fock orbitals and its dipole in small fields, in PySCF (4 atoms): 93 s on 4 vCPUs (AMD EPYC).", "ωB97X-D3(BJ) single points of a neutral and its cation, with the neutral's Hartree–Fock orbitals and G0W0 levels, in PySCF (4 atoms): 26 s on 4 vCPUs (AMD EPYC)."]}